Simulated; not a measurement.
{"formula": "CoGaAlO4", "space_group": "P4_122", "property": "orbital make-up of the electronic states", "method": {"name": "r²SCAN+U (U = 2.3 eV on Co), with Löwdin's projections of the states", "program": "our DFT code", "known_error": "In our tests on eleven compounds of Cr to Ni, VASP's U, which acts on other orbitals than our DFT code's, gave the d states 1 to 9 points more of the valence edge, in one made the lowest empty state another band's, and moved the d states' centre up by up to 0.4 eV and the anion's p down by up to 0.6 in the five where those were compared, while another choice of orbitals often changes a share by 10 to 60% of itself."}, "notes": ["Our DFT code projects the states on free atoms' orbitals, made orthogonal by Löwdin's method, and our own script averages over energy, so counts and shares are approximate.", "A shell's centre is the mean energy of the middle 80% of its filled states, over all its element's atoms, and its marks are the means around their 10% and 90% points. Its count includes its share of the bonds, so a formally empty shell has one too.", "What a shell has below the lowest energy that is counted, as in the 2s bands of N, O and F, is left out, so its count can be short.", "Energies are from the valence-band top, and states are counted down to −12 eV, or −17 for Ga 4s. A shell may have gaps between its marks, so its centre is a mean and needn't be a level. Weight in a distant band can pull a mark far out, and the centre too.", "The U lowers the filled states of the shell that it acts on and raises the empty ones, so these figures depend on its size.", "The shares of the highest filled and the lowest empty state are means over any states that are degenerate with them. Those within 0.3 eV can differ, since a flatter band nearby can outweigh that state.", "The remaining notes are on the crystal's structure and ground state.", "In our tests on oxides, the gap in r²SCAN with a U missed measured ones by 0.5 eV on average, and was about as often too wide as too narrow.", "r²SCAN+U can choose the wrong magnetic order, or give one to a crystal that really has none."], "caution": "Some of these results are doubtful; see the notes after them.", "structure": {"cell": {"a": 5.824, "c": 8.22}, "sites": [["Co", "4c", 0.2498, 0.2498, 0.375], ["Ga", "4a", 0, 0.2556, 0], ["Al", "4b", 0.5, 0.2558, 0], ["O", "8d", 0.0319, 0.258, 0.7589], ["O", "8d", 0.2582, 0.4778, 0.9826]], "relaxed_in": "r²SCAN+U (U = 2.3 eV on Co)", "starting_structure": "a calculated one from the Open Quantum Materials Database"}, "values": {"filled_shells": {"Co 3d": {"electrons_per_atom": 7.2, "centre_eV": -2.38, "lower_mark_eV": -5.2, "upper_mark_eV": -0.3}, "Ga 4s": {"electrons_per_atom": 0.5, "centre_eV": -6.38, "lower_mark_eV": -7.0, "upper_mark_eV": -3.6}, "Ga 4p": {"electrons_per_atom": 0.7, "centre_eV": -4.44, "lower_mark_eV": -6.1, "upper_mark_eV": -2.3}, "Al 3p": {"electrons_per_atom": 0.6, "centre_eV": -4.45, "lower_mark_eV": -6.1, "upper_mark_eV": -2.3}, "O 2p": {"electrons_per_atom": 5.1, "centre_eV": -3.47, "lower_mark_eV": -6.2, "upper_mark_eV": -1.2}}, "shares_within_0.3_eV_of_the_valence_band_top_percent": {"Co 3d": 71, "O 2p": 27, "Ga 4p": 1, "the rest": 1}, "shares_within_0.3_eV_of_the_conduction_band_bottom_percent": {"Ga 4s": 20, "O 2p": 5, "Co 3d": 3, "Ga 4p": 2, "Al 3p": 1, "the rest": 68}, "shares_of_the_highest_filled_state_percent": {"Co 3d": 64, "O 2p": 35, "the rest": 1}, "shares_of_the_lowest_empty_state_percent": {"Ga 4s": 21, "O 2p": 3, "Co 3d": 1, "the rest": 75}}, "ground_state": {"method": "r²SCAN+U", "program": "our DFT code", "energy_above_hull_meV_per_atom": 4, "magnetic_order": "antiferromagnetic"}, "notes_on_the_results": {"notes": ["The rest of the states lies in shells that aren't named, such as most elements' outer s, or in no orbital, as between the atoms. At the conduction-band bottom it is so large that the named shells are a poor description. Most metals' empty p shells aren't projected on, so their neighbours' counts and shares take in part of that weight.", "The remaining notes are on the crystal's structure and ground state.", "The electrons with a U may settle in several states, and this is the lowest that a search found in this cell."]}, "run_times": {"this_property": ["Our DFT code, r²SCAN+U single point with density of states (28 atoms, 75 k-points, 700-point k-mesh for the density of states, spin-polarised): 2.4 min on 16 vCPUs (AMD EPYC)."]}}